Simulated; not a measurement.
{"formula": "Nb5MnRu6", "space_group": "Immm", "property": "magnetic moments under pressure", "method": {"name": "r²SCAN, from cells of slightly less and more volume with the shape and atoms relaxed, at 0 K", "program": "dft", "known_error": "In our tests of r²SCAN on three strongly magnetic metals, the net moment's fall with pressure was within 12% of the measured one in two of them, but three times too small in YFe₂, and in 29 crystals whose d ln m/d ln V was 1 or more, another meta-GGA found no magnetic order in half, and typically differed by a factor of two in the rest."}, "notes": ["The remaining notes are on the crystal's structure and ground state.", "r²SCAN can give a metal moments that are too large, or that the real one lacks, and can choose the wrong order."], "caution": "Some of these results are doubtful; see the notes after them.", "values": {"log_moment_slope_with_log_volume": 1.11, "hydrostatic_bulk_modulus_GPa": 238}, "structure": {"cell": {"a": 4.396, "b": 6.427, "c": 13.136}, "sites": [["Nb", "2a", 0, 0, 0], ["Nb", "4i", 0, 0, 0.3357], ["Nb", "4j", 0.5, 0, 0.1577], ["Mn", "2d", 0.5, 0, 0.5], ["Ru", "4h", 0, 0.2407, 0.5], ["Ru", "8l", 0, 0.2557, 0.17]], "relaxed_in": "r²SCAN", "starting_structure": "a calculated one from the Alexandria database"}, "ground_state": {"method": "r²SCAN", "program": "dft", "energy_above_hull_meV_per_atom": 20, "magnetic_order": "antiferromagnetic"}, "notes_on_the_results": {"notes": ["With 2% less and more volume (steps of 0.02 in ln V), and the shape and atoms relaxed, in the same magnetic order, the pressure changes by +4.98 and −4.55 GPa, which is a bulk modulus of 238 GPa. Each 1% of volume changes a by 0.36%, b by 0.30% and c by 0.35%.", "The integral of the spin density's size, which is 0.52 μB per atom, changes by −2.04% when squeezed and by +2.39% when stretched, so d ln m/d ln V is 1.11.", "Its elastic constants didn't settle whether the structure is mechanically stable, and these results are for it with its symmetry kept."]}, "run_times": {"this_property": ["r²SCAN relaxation in a fixed cell, 8 runs (24 atoms, 252 k-points, spin-polarised): from 1.9 min to 4.8 min (both of those: 5 steps) on 16 vCPUs (Intel Xeon), summing to 23 min."]}}